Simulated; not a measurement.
{"formula": "YPtCuGa2", "space_group": "P4/nmm", "property": "electric field gradients and quadrupole couplings", "method": {"name": "r²SCAN", "program": "our DFT code", "known_error": "In our tests on 74 crystals, 83 quadrupole couplings of various elements lay typically 10% from the measured ones, and within 25% four times in five, though small ones can be far off."}, "notes": ["The gradients are for atoms at rest. Vzz is the tensor's principal value of largest size. A coupling is the size of eQVzz/h, for the isotope's tabulated quadrupole moment Q (Stone, IAEA, INDC(NDS)-0833, 2021). A site's number counts its element's sites in the structure's order. The gradients are calculated with harder PAW data than usual, which can change the gradients at elements other than Pt by about a tenth.", "Spin–orbit coupling is left out, which can move the gradients at and beside Pt. In our tests it moved some heavy elements' by next to nothing, and Bi's in Bi₂Se₃ by over half.", "The gradient at Pt is what is left of large parts that cancel. In our repeats of gradients over 0.3 × 10²¹ V/m² that passed our other checks, our DFT code's and VASP's sizes differed by over a quarter at 3 of 36 sites of Pd and 12 of 55 of Pt."], "caution": "Some of these results are doubtful; see the notes after them.", "values": {"sites": {"Y": {"Vzz_1e21_V_per_m2": 5.73, "asymmetry": 0.0}, "Cu": {"Vzz_1e21_V_per_m2": 0.36, "asymmetry": 0.0, "isotope": "63Cu", "quadrupole_coupling_size_MHz": 1.92, "highest_NQR_line_MHz": 0.962}, "Ga1": {"Vzz_1e21_V_per_m2": -2.62, "asymmetry": 0.0, "isotope": "69Ga", "quadrupole_coupling_size_MHz": 10.8, "highest_NQR_line_MHz": 5.41}, "Ga2": {"Vzz_1e21_V_per_m2": -1.01, "asymmetry": 0.0, "isotope": "69Ga", "quadrupole_coupling_size_MHz": 4.19, "highest_NQR_line_MHz": 2.09}}}, "structure": {"origin_choice": 2, "cell": {"a": 4.125, "c": 10.432}, "sites": [["Y", "2c", 0.25, 0.25, 0.2435], ["Pt", "2c", 0.25, 0.25, 0.6411], ["Cu", "2a", 0.75, 0.25, 0], ["Ga", "2b", 0.75, 0.25, 0.5], ["Ga", "2c", 0.25, 0.25, 0.8775]], "relaxed_in": "r²SCAN", "starting_structure": "a calculated one from the Open Quantum Materials Database"}, "ground_state": {"method": "r²SCAN", "program": "our DFT code", "energy_above_hull_meV_per_atom": 38, "magnetic_order": "none"}, "notes_on_the_results": {"notes": ["At Pt, a coarser mesh of k-points changes the gradient by 21%.", "By Löwdin's projections, Pt's d orbitals hold 9.01 electrons, and dxy + dx²−y² − (dxz + dyz)/2 − dz² is +0.02, with z along the axis of Vzz. These counts move charge from anions to cations, so they compare only between sites with like neighbours, and to about 0.03 electron. A positive imbalance makes Vzz more positive, but uneven p orbitals, which aren't counted, often outweigh it.", "At Y, Cu, Ga1 and Ga2, a coarser mesh of k-points may change the gradient by up to a quarter, or by 0.04 × 10²¹ V/m² where it is small."]}, "run_times": {"this_property": ["Our DFT code, r²SCAN single point with electric field gradients (10 atoms, 2,250 k-points, 800 eV cutoff): 54 s on 16 vCPUs (AMD EPYC).", "Our DFT code, r²SCAN single point with electric field gradients (10 atoms, 1,014 k-points, 800 eV cutoff): 1.7 min on 4 vCPUs (AMD EPYC).", "Our DFT code, r²SCAN single point (10 atoms, 486 k-points): 21 s on 4 vCPUs (AMD EPYC).", "Together these used 22 vCPU-minutes."]}}